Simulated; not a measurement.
{"formula": "KCuMnS2", "space_group": "Cmme", "property": "band gap", "method": {"name": "HSE06, without phonons or spin–orbit coupling", "program": "dft", "known_error": "In our tests on 44 magnetic insulators of 3d metals, HSE06 missed the measured gap, mostly an edge of absorption, by 0.7 eV on average, and was usually too wide."}, "notes": ["Whether the gap is direct is judged in the zone of the magnetic cell, which is twice as large as the crystal's primitive cell and folds its bands.", "Excitations within a partly filled d shell can absorb light far below this gap.", "The remaining notes are on the crystal's structure and ground state.", "r²SCAN can choose the wrong magnetic order, or give one to a crystal that really has none."], "structure": {"cell": {"a": 5.807, "b": 13.477, "c": 5.555}, "sites": [["K", "4g", 0, 0.25, 0.2381], ["Cu", "4c", 0, 0, 0], ["Mn", "4b", 0.25, 0, 0.5], ["S", "8m", 0, 0.11, 0.7208]], "relaxed_in": "r²SCAN", "starting_structure": "a calculated one from the Alexandria database"}, "values": {"band_gap_eV": 3.0, "gap_type": "indirect, but nearly direct", "least_direct_gap_eV": 3.03}, "ground_state": {"method": "r²SCAN", "program": "dft", "energy_above_hull_meV_per_atom": 17, "band_gap_eV": 1.91, "magnetic_order": "antiferromagnetic"}, "notes_on_the_results": {"notes": ["The remaining notes are on the crystal's structure and ground state.", "The crystal lies 17 meV per atom above another structure of this formula, one from our own calculations in space group I-4m2."]}, "run_times": {"this_property": ["HSE06 single point with band energies (20 atoms, 24 k-points, bands at 3 k-points, spin-polarised): 2.8 min on 16 vCPUs (Intel Xeon)."]}}